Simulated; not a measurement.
{"formula": "SrSc2O4", "space_group": "Pnma", "property": "surface energy and band edges", "of": {"face": "(0 0 1)", "termination": "O, with SrO at 0.68 Å beneath it as cut"}, "method": {"name": "r²SCAN on a slab, with HSE06 for the band edges that are marked so", "program": "our DFT code", "known_error": "In our tests on ten faces, ionisation energies were on average 0.4 eV off in HSE06 and 0.8 in r²SCAN, and up to 1.1 and 1.7 too low (MgO), and seven faces' affinities 0.3 and 0.4 eV off on average, and up to 0.9 and 1.2; the surface energy is untested."}, "notes": ["The band edges are the crystal's own, and leave out the face's states in the gap.", "The cut breaks 19.4 Sr–O (2.67 to 2.70 Å) and 6.5 Sc–O (2.15 Å) bonds per nm², for the two new faces together.", "The slab is bare and stoichiometric. A learned potential (PET-OMat) chose its cut and starting positions, from which r²SCAN relaxed it, with its middle held. A reconstruction may have been missed.", "The remaining notes are on the crystal's structure and ground state.", "The gap in r²SCAN is typically 20 to 30% too narrow, by our tests."], "caution": "The crystal's structure or ground state is in some doubt; see the notes after the results.", "structure": {"cell": {"a": 9.696, "b": 3.186, "c": 11.295}, "sites": [["Sr", "4c", 0.2447, 0.25, 0.1537], ["Sc", "4c", 0.0697, 0.25, 0.39], ["Sc", "4c", 0.0787, 0.25, 0.8939], ["O", "4c", 0.0745, 0.25, 0.5737], ["O", "4c", 0.2925, 0.25, 0.8403], ["O", "4c", 0.3835, 0.25, 0.5205], ["O", "4c", 0.4782, 0.25, 0.2834]], "relaxed_in": "r²SCAN", "starting_structure": "a calculated one from the Alexandria database", "slab": {"atoms": 56, "thickness_A": 22.6, "surface_cell": {"a": 3.19, "b": 9.7, "gamma": 90.0}}}, "values": {"surface_energy_J_per_m2": 1.24, "ionisation_energy_eV": 5.66, "electron_affinity_eV": 1.64, "ionisation_energy_hse06_eV": 6.36, "electron_affinity_hse06_eV": 1.21, "gap_at_face_eV": 3.59, "filled_surface_states_above_valence_top_eV": 0.28, "empty_surface_states_below_conduction_bottom_eV": 0.14, "tensile_surface_stress_averaged_over_directions_N_per_m": -0.2, "outer_atoms_move_out_from_slab_middle_A": {"O": -0.17}}, "ground_state": {"method": "r²SCAN", "program": "our DFT code", "energy_above_hull_meV_per_atom": 0, "magnetic_order": "none"}, "notes_on_the_results": {"notes": ["The remaining notes are on the crystal's structure and ground state.", "Only estimates put some other structures of this formula higher, so one may still be lower. They rest partly on a stored DFT result in ABINIT's r²SCAN, shifted by a fit to the scale of our DFT code's r²SCAN, and partly on a structure that a learned potential relaxed, and DFT didn't."]}, "run_times": {"this_property": ["The learned potential PET-OMat, first guess at the structure, which DFT may not use (28 atoms): 12 s on 4 vCPUs (AMD EPYC).", "The learned potential PET-OMat, screening and relaxations of candidate slabs, 4 runs: from 2.1 min (at most 128 atoms, 1 face) to 11 min (at most 128 atoms, 13 faces) on 16 vCPUs (AMD EPYC), summing to 20 min.", "Our DFT code, r²SCAN relaxation in a fixed cell, 6 runs (12 k-points, cell with vacuum): from 17 s (28 atoms, 5 steps) to 84 s (84 atoms, 5 steps) on 16 vCPUs (AMD EPYC), summing to 4.8 min.", "Our DFT code, r²SCAN single point, 7 runs: from 19 s (28 atoms, 42 k-points) to 51 s (56 atoms, 8 k-points, cell with vacuum) on 4 vCPUs (AMD EPYC), summing to 3.6 min.", "Our DFT code, r²SCAN single point, 6 runs (cell with vacuum): from 23 s (56 atoms, 14 k-points) to 80 s (84 atoms, 14 k-points) on 16 vCPUs (AMD EPYC), summing to 4.5 min.", "Our DFT code, r²SCAN single point with band energies, 3 runs (bands at 23 k-points, cell with vacuum): from 58 s (56 atoms, 21 k-points) to 2.6 min (84 atoms, 14 k-points) on 16 vCPUs (AMD EPYC), summing to 5.5 min.", "Our DFT code, r²SCAN single point with band energies (28 atoms, 24 k-points, bands at 1 k-point): 14 s on 4 vCPUs (AMD EPYC).", "Our DFT code, HSE06 single point with band energies (28 atoms, 24 k-points, bands at 1 k-point): 21 s on 16 vCPUs (AMD EPYC).", "Our DFT code, HSE06 single point, 3 runs (cell with vacuum): from 45 s (28 atoms, 8 k-points) to 2.2 min (56 atoms, 8 k-points) on 16 vCPUs (AMD EPYC), summing to 4.2 min.", "Together these used 11 vCPU-hours.", "These runs were for 3 cuts of its faces together."]}}